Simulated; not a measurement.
{"formula": "Tl2Pb2O3", "space_group": "C2/c", "property": "spin–orbit splittings at the band edges", "method": {"name": "r²SCAN with spin–orbit coupling", "program": "dft", "known_error": "In our tests on 11 semiconductors with no atom heavier than tellurium, r²SCAN's split-off energies were typically 5% under the measured ones (in Carrier and Wei, arXiv:cond-mat/0403409), while its gaps are usually too narrow, and its spin splittings have had only one test against measurement (Sakano et al., arXiv:1205.3005)."}, "notes": ["The bands, and so the gap, were made self-consistent with spin–orbit coupling, with no atom moved.", "The crystal has an inversion, which with time reversal keeps every level twofold, so no band's spins are split.", "Coordinates of k are in the reciprocal axes of the conventional cell.", "The remaining notes are on the crystal's structure and ground state.", "The gap in r²SCAN is typically 20 to 30% too narrow, by our tests."], "caution": "The crystal's structure or ground state is in some doubt; see the notes after the results.", "values": {"r²SCAN_gap_without_the_coupling_eV": 1.57, "r²SCAN_gap_with_the_coupling_eV": 1.51, "valence_top_at": "zone-boundary point k = (1, 0, 0)", "conduction_bottom_at": "Γ", "valence_spin_splitting_meV": 0, "valence_spin_splitting_coefficient_α_eV_Å": 0, "conduction_spin_splitting_meV": 0, "conduction_spin_splitting_coefficient_α_eV_Å": 0}, "structure": {"cell": {"a": 13.201, "b": 8.156, "c": 5.923, "beta": 95.74}, "sites": [["Tl", "8f", 0.134, 0.1327, -0.0457], ["Pb", "8f", 0.1162, 0.3801, 0.4683], ["O", "4e", 0, 0.52, 0.25], ["O", "8f", 0.1925, 0.397, 0.1081]], "relaxed_in": "r²SCAN", "starting_structure": "a calculated one from the Open Quantum Materials Database"}, "ground_state": {"method": "r²SCAN", "program": "dft", "energy_above_hull_meV_per_atom": 24, "magnetic_order": "none"}, "notes_on_the_results": {"notes": ["Without the coupling, neither edge is a threefold level that lies clear of the other bands, so no split-off energy is given.", "The remaining notes are on the crystal's structure and ground state.", "The crystal's relaxation moved far from the starting structure."]}, "run_times": {"this_property": ["r²SCAN+SOC single point with band energies (14 atoms, 30 k-points, with a search for the band edges over many further k-points): 11 s on 16 vCPUs (AMD EPYC)."]}}